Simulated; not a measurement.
{"formula": "Ba2AuZnN", "space_group": "P2_1/m", "property": "plasma frequency and Fermi velocity", "method": {"name": "r²SCAN+rVV10", "program": "The DFT code and BoltzTraP2 26.3.1", "known_error": "In our tests on 28 metals, its plasma frequencies missed the measured ones by 13% in the median and were mostly too high, most of all in the magnets Fe and FeSn, at 1.7 and 2.6 times the measured."}, "notes": ["BoltzTraP2 interpolated the bands from 231 irreducible k-points. The sums over the Fermi surface are at 300 K, without spin–orbit coupling. The plasma frequency is Drude's, unscreened. All electrons are taken to have one mean free path λ, which isn't calculated. Correlations that make electrons heavier are left out."], "values": {"plasma_frequency_eV": 2.67, "rms_fermi_velocity_1e5_m_per_s": 3.42, "resistivity_times_mean_free_path_1e-16_ohm_m2": 25.8, "lowest_plasma_frequency_eV": 1.88, "highest_plasma_frequency_eV": 3.25, "resistivity_times_mean_free_path_along_best_axis_1e-16_ohm_m2": 20.6, "resistivity_times_mean_free_path_along_worst_axis_1e-16_ohm_m2": 41.5}, "structure": {"cell": {"a": 7.015, "b": 4.376, "c": 8.93, "beta": 109.28}, "sites": [["Ba", "2e", 0.1636, 0.25, 0.3722], ["Ba", "2e", 0.2161, 0.25, 0.969], ["Au", "2e", 0.6529, 0.25, 0.3094], ["Zn", "2e", 0.5418, 0.25, 0.7268], ["N", "2e", 0.8294, 0.25, 0.8283]], "relaxed_in": "r²SCAN+rVV10", "starting_structure": "a calculated one from the Alexandria database"}, "ground_state": {"method": "r²SCAN+rVV10", "program": "dft", "energy_above_hull_meV_per_atom": 53, "magnetic_order": "none"}, "notes_on_the_results": {"notes": ["The plasma frequency is 3.25 eV along b, 2.71 at 2° from the normal to the bc plane and 1.88 at 2° from c, with a root mean square of 2.67. On their own k-mesh, these sums have 0.60 states per eV and atom at the Fermi level.", "The resistivity times λ is 20.6 × 10⁻¹⁶ Ω m² along b, 22.9 normal to the bc plane and 41.5 along c, with a harmonic mean of 25.8."]}, "run_times": {"this_property": ["r²SCAN+rVV10 single point with band energies, 3 runs (10 atoms, 180 k-points): from 11 s (bands at 84 k-points) to 18 s (bands at 320 k-points) on 16 vCPUs (AMD EPYC), summing to 43 s.", "BoltzTraP2, band interpolation and Boltzmann transport, 2 runs (10 atoms, 6 bands): 2 s (84 irreducible k-points) and 2 s (231 irreducible k-points) on 4 vCPUs (AMD EPYC).", "Together these used 12 vCPU-minutes."]}}